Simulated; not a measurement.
{"fragment": "dmap", "formula": "C5H12NO", "abbreviations": {"dmap": "1-dimethylamino-2-propoxide, C5H12NO"}, "face": "NiAl(110)", "about": "Part of a network of reactions for the thermal atomic layer deposition of NiAl on itself. The slab was cut from the crystal at rev-vdW-DF2's lattice (a = 2.881 Å), and is 6.2 Å thick, with its lowest 50% of atoms held and Al and Ni outermost. In rev-vdW-DF2 it had the lowest surface energy of 8 endings of 5 low-index faces that aren't polar, each in its smallest cell, at chemical potentials midway between those of the film's equilibria with its two neighbouring solids. In rev-vdW-DF2's tests of this slab with Cl, CO and an adatom, a finer k-mesh than the energies' moved an energy of adsorption by up to 0.02 eV (1.2%), a wider cell (where the site was the same) by 0.01 eV (1.1%), and more held layers by 0.04 eV (2.9%), where the percentages are of those energies' mean size.", "method": "Plane-wave PAW DFT. rev-vdW-DF2 made the structures and vibrations, from starts that learned potentials proposed, and r²SCAN+rVV10, optB88-vdW and RPBE are single points on those structures. optB88-vdW is close kin to rev-vdW-DF2, so their agreement shows little, and RPBE has no dispersion, so it binds large fragments too weakly. A star marks what is adsorbed. Each fragment is alone in its cell on a clean face, where a film that grows is crowded and rough. Energies are electronic, with no zero-point energy unless they say so. The slab is Al32Ni32, with its lowest 32 atoms held, in a cell of 0.94 nm² by 25 Å, with a dipole correction. Its k-mesh is 2×2 shifted for structures and 3×3 for energies, which are extrapolated from a Gaussian smearing of 0.2 eV. Each energy had a search for lower electronic states. rev-vdW-DF2's also tested for a magnet, and the other methods have spin only where it found one. Free molecules and solids were relaxed in rev-vdW-DF2 too, in cells and meshes of their own, and each method has one cutoff for them and the slab. Atoms count as bonded within 1.22 times the sum of their covalent radii plus 0.1 Å, and hollows of different stacking aren't told apart. Wavenumbers are with the slab held still, so by the reduced mass the stretch of a bond to one of its atoms is too low, by up to about half where that atom is much the lighter.", "search": "The learned potential PET-MAD relaxed 112 starts, which were made by docking it at random sites. It then tried 96 changes to the lowest. Another learned potential relaxed 144 more starts. DFT relaxed 5 of the proposed structures.", "known_errors": ["Against 9 binding energies of H, O and small molecules on Ru, Rh and Ir, derived from measurements, the mean absolute error was 0.33 eV (29% of the mean size) in rev-vdW-DF2, 0.49 (43%) in r²SCAN+rVV10, 0.33 (29%) in optB88-vdW and 0.29 (25%) in RPBE. In rev-vdW-DF2, all of them were too strong. RPBE's error is mostly that of NH₃ and two alkanes, which it binds too weakly or not at all. In rev-vdW-DF2, 7 differences between them of over 0.2 eV (0.61 on average) were 25% off, and 100% had the right sign. So rev-vdW-DF2 missed our pass mark (0.2 eV and 25%, with differences under 50% off and 85% right in sign). Trends between faces are barely tested. No measured case had a halogen, a precursor or a large ligand, or was on Mo or a compound.", "A random 75 early fragments were searched again, about three times as hard and from another seed. In rev-vdW-DF2 that found a state over 0.1 eV lower (3% of a mean formation energy) in 6 of them, by at most 0.8 eV. The larger ones among them had had about 50 to 65 starts on PET-MAD, where later ones have 112."], "first_starts_that_became_something_else_on_PET-MAD": {"CH3N(CH3)CH2C(CH3)O* + H*": 1, "CH3N(CH2)CH3* + CH3CHO*": 1}, "formation_energy_eV": {"reaction": "5 CH4(g) + H2O(g) + NH3(g) → dmap* + 6.5 H2(g)", "rev-vdW-DF2": 2.96, "r²SCAN+rVV10": 3.4, "optB88-vdW": 2.74, "RPBE": 5.55, "range": "2.81 eV, 77% of their mean size (0.66 eV without RPBE)", "signs": "agree"}, "in_rev-vdW-DF2": {"bonded": "O to 2 Al and 1 Ni; N to 1 Al", "bonds_to_the_slab_Å": {"O7–Al(s)": [1.9, 2.04], "O7–Ni(s)": [2.2], "N11–Al(s)": [2.28]}, "own_bonds_Å": {"C1–C5": 1.52, "C5–O7": 1.45, "C5–C8": 1.52, "C8–N11": 1.48, "N11–C12": 1.48, "N11–C16": 1.48}, "bader_charge_e": -0.96, "bader_charges_e": {"C1": 0.01, "C5": 0.46, "O7": -1.39, "C8": 0.3, "N11": -1.07, "C12": 0.28, "C16": 0.28}, "work_function_eV": {"clean": 4.89, "with_it": 3.23}, "d_band_centre_of_the_bonded_atoms_when_clean_eV": -1.53, "largest_move_of_a_slab_atom_Å": 0.46, "wavenumbers_cm-1": "43 56 85 139 158 175 190 197 249 268 287 312 346 415 453 462 502 570 818 829 910 918 999 1010 1039 1069 1078 1116 1157 1179 1231 1259 1295 1313 1356 1363 1384 1404 1419 1422 1428 1433 1436 1444 1453 2891 2893 2900 2913 2923 2961 2977 2993 2999 3002 3015 3021", "poses_and_their_eV_above_it_on_the_structures_mesh": [["O to 2 Al and 1 Ni; N to 1 Al", 0.0], ["O to 2 Al and 1 Ni; N to 1 Al", 0.06], ["O to 1 Al; N to 1 Al", 0.14], ["O to 1 Al and 1 Ni; N to 1 Al", 0.26]], "structure_Å": "C1 0.00 0.00 3.13; H2 0.03 0.11 4.23; H3 0.68 0.74 2.68; H4 -1.02 0.21 2.78; C5 0.41 -1.41 2.75; H6 1.44 -1.60 3.12; O7 0.44 -1.61 1.32; C8 -0.56 -2.45 3.28; H9 -0.51 -2.50 4.39; H10 -1.58 -2.17 2.98; N11 -0.28 -3.78 2.70; C12 -1.35 -4.71 3.10; H13 -1.39 -4.80 4.20; H14 -1.15 -5.70 2.67; H15 -2.31 -4.35 2.72; C16 1.02 -4.31 3.17; H17 1.85 -3.70 2.80; H18 1.15 -5.32 2.76; H19 1.04 -4.35 4.28; Al(s) 1.62 -0.96 -0.02; Al(s) -0.11 -3.38 0.46; Ni(s) -1.05 -0.95 -0.16"}, "run_times": ["a search for a fragment's poses with the learned potential PET-MAD (83 atoms): 692 s on 16 vCPUs (AMD EPYC).", "relaxations with a learned potential, and not DFT (83 atoms): 26 s on one shared H100.", "rev-vdW-DF2 relaxation of a slab, 6 runs (64 to 83 atoms): 23 to 207 s each on 16 vCPUs (AMD EPYC).", "rev-vdW-DF2 single point on a slab, with a search for lower electronic states, 3 runs (64 to 83 atoms): 12 to 297 s each on 16 vCPUs (AMD EPYC).", "r²SCAN+rVV10 single point on a slab, with a search for lower electronic states, 2 runs (64 to 83 atoms): 68 to 142 s each on 16 vCPUs (AMD EPYC).", "optB88-vdW single point on a slab, with a search for lower electronic states, 2 runs (64 to 83 atoms): 25 to 64 s each on 16 vCPUs (AMD EPYC).", "RPBE single point on a slab, with a search for lower electronic states, 2 runs (64 to 83 atoms): 17 to 33 s each on 16 vCPUs (AMD EPYC).", "rev-vdW-DF2 force constants of an adsorbate by finite differences in the DFT code, 4 runs (83 atoms): 425 to 524 s each on 16 vCPUs (AMD EPYC)."]}